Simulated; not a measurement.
{"formula": "HfB2O5", "space_group": "P2_1/c", "property": "the elastic constants, and the bulk, shear and Young's moduli", "method": {"name": "small strains, starting from the crystal as relaxed in SCAN", "program": "VASP 6.6.1", "run_in": "SCAN", "as_run": ["VASP strained the relaxed crystal, in SCAN."], "in_general": "The cell is strained slightly along each independent direction, its atoms are relaxed, and the elastic constants are read from the stresses, in the ground state's own method and magnetic order. The moduli are Hill's means for a dense polycrystal at 0 K. They say how a perfect crystal gives at first, and nothing of when it yields or breaks. Our DFT code, VASP or ABINIT gives the forces and stresses, and our own scripts fit the constants to them. Outside our DFT code they also relax the atoms, and they correct VASP's stress for its cutoff."}, "notes": ["VASP strained the relaxed crystal, in SCAN."], "values": {"bulk_modulus_in_GPa": 251, "shear_modulus_in_GPa": 154, "Young's_modulus_in_GPa": 383}, "structure": {"cell": {"a": 4.367, "b": 6.886, "c": 8.948, "beta": 90.72}, "sites": [["Hf", "4e", 0.001, 0.1119, 0.1708], ["B", "4e", 0.4639, 0.0872, 0.6663], ["B", "4e", 0.4735, 0.7292, 0.5764], ["O", "4e", 0.2131, 0.5908, 0.8207], ["O", "4e", 0.2315, 0.597, 0.5319], ["O", "4e", 0.3032, 0.1554, 0.808], ["O", "4e", 0.3295, 0.6047, 0.1505], ["O", "4e", 0.3455, 0.2217, 0.5545]], "relaxed_in": "SCAN", "starting_structure": "a calculated one from the Materials Project"}, "notes_on_the_results": {"notes": ["Elastic constants in GPa (atoms relaxed under strains of about 1%, x along a and y in the plane of a and b): C₁₁ = 441, C₁₂ = 153, C₁₃ = 121, C₂₂ = 481, C₂₃ = 167, C₃₃ = 473, C₄₄ = 164, C₅₅ = 150, C₆₆ = 141, C₁₅ = −25.3, C₂₅ = −0.3, C₃₅ = −25.3, C₄₆ = −9.5.", "A polycrystal, by Hill's mean: bulk modulus 251 GPa, shear modulus 154 GPa, Young's modulus 383 GPa, Poisson's ratio 0.25."]}, "run_times": {"this_calculation": ["The learned potential PET-OMat, finite-difference Hessian to precondition DFT's relaxation, 9 runs (32 atoms): 15 to 30 s each on 4 vCPUs (AMD EPYC), summing to 3.7 min.", "VASP, SCAN relaxation in a fixed cell for the elastic constants, 9 runs (32 atoms, 72 k-points): from 18 min (6 steps) to 33 min (8 steps) on 16 vCPUs (AMD EPYC), summing to 3.7 h.", "Together these used 59 vCPU-hours."]}}